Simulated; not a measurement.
{"formula": "GeSe2", "space_group": "I-42d", "property": "a dopant's or impurity's charge states, levels and formation energy", "of": {"defect": "Ru on Ge's site"}, "series": ["Guests on Ge's site in GeSe2 (I-42d)", "Ru on Ge's site in different crystals"], "results": {"r²SCAN+rVV10": {"method": {"name": "r²SCAN+rVV10 supercell at one k-point, searched from several starting structures in PBEsol, corrected for its size, and set against HSE06's band edges, with the energies of the states that are stable or nearly so from a larger supercell of 96 atoms", "program": "VASP 6.6.1 for the supercells and the alignment of the band edges, and our DFT code for the host's permittivities, gap in HSE06 and competing phases, with our own scripts for the search, the relaxations and the size correction", "known_error": "As it's run here, against 33 measured levels of 4d and 5d metals on a site (21 in Si or Ge), this method was 0.18 eV off on average, or 14% of the gap (35% at worst), and mostly too high, where guessing mid-gap is 26% off. Any that it didn't find in the gap (5) count as at its edge. That passed our mark. The tests of the method as it's run here weren't blind: the calculation, and our rules for which values count, were refined after results on those cases had been seen, though nothing was fitted to them. Formation energies were checked only for 8 interstitial 3d metals in Si, and were 0.43 eV (16%) from measured ones on average, and mostly too low.", "formation_energies": "They are VASP's, all raised by 0.02 eV, which is our DFT code's difference from it on single points at a charge of 0, each with its own elements. That is because VASP's PAW files here are lighter."}, "values": {"host_band_gap_in_HSE06_eV": 2.38, "stable_charges": [1, 0, -1, -2, -3], "transition_levels": [{"charges": "+1/0", "above_valence_band_eV": 0.67, "below_conduction_band_eV": 1.71}, {"charges": "0/-1", "above_valence_band_eV": 1.51, "below_conduction_band_eV": 0.86}, {"charges": "-1/-2", "above_valence_band_eV": 1.93, "below_conduction_band_eV": 0.45}, {"charges": "-2/-3", "above_valence_band_eV": 2.07, "below_conduction_band_eV": 0.31}], "formation_energy_with_fermi_level_at_valence_band_top_eV": {"+2": 1.61, "+1": 1.52, "0": 2.19, "-1": 3.7, "-2": 5.62, "-3": 7.69, "-4": 10.45}, "formation_energy_with_fermi_level_in_mid_gap_eV": 2.19, "growth_for_these_energies": {"favours_the_defect": "most", "chemical_potentials_from_elements_at_0_K_eV": {"Ru": -0.8, "Ge": -0.06}, "in_equilibrium_with": ["solid RuSe₂ from the Materials Project"]}, "unpaired_electrons": {"+1": 1, "0": 0, "-1": 1, "-2": null, "-3": 1}, "capture_of_a_carrier": {"charge_before": -1, "captures": "hole", "zero_phonon_line_eV": 1.51, "relaxation_energy_eV": 0.31, "mean_phonon_energy_meV": 17, "huang_rhys_factor": 18.0, "classical_barrier_to_nonradiative_capture_eV": 1.14, "emission_peak_if_radiative_eV": 1.2, "emission_width_at_300_K_eV": 0.31}}, "bader_charges": {"method": "Bader's partition of r²SCAN+rVV10's density in our DFT code, on VASP's structures and spins, in units of e. They are usually much smaller than formal charges.", "by_the_cell's_charge": {"+1": {"guest": 0.52, "atom_that_it_replaces": 1.01, "nearest_neighbours": [{"element": "Se", "count": 4, "mean_charge": -0.27, "in_the_perfect_crystal": -0.5}]}, "0": {"guest": 0.48, "atom_that_it_replaces": 1.01, "nearest_neighbours": [{"element": "Se", "count": 4, "mean_charge": -0.34, "in_the_perfect_crystal": -0.5}]}, "−1": {"guest": 0.46, "atom_that_it_replaces": 1.01, "nearest_neighbours": [{"element": "Se", "count": 4, "mean_charge": -0.42, "in_the_perfect_crystal": -0.5}]}, "−2": {"guest": 0.48, "atom_that_it_replaces": 1.01, "nearest_neighbours": [{"element": "Se", "count": 5, "mean_charge": -0.42, "in_the_perfect_crystal": -0.5}]}, "−3": {"guest": 0.48, "atom_that_it_replaces": 1.01, "nearest_neighbours": [{"element": "Se", "count": 5, "mean_charge": -0.48, "in_the_perfect_crystal": -0.5}]}}}, "second_code": {"method": "Our DFT code repeated the stable states in r²SCAN+rVV10 as single points on VASP's structures and spins, with its own PAW files and its own energies of the elements. It then searched each for a lower electronic state, with the spin free and the atoms held. The structures, the band edges, any change in a larger supercell and any hydrogen-like estimate are taken from the first calculation, so those aren't checked.", "levels_above_valence_band": {"(+1/0)": {"VASP_eV": 0.67, "dft_eV": 0.67, "difference_as_percent_of_the_gap": 0.1}, "(0/−1)": {"VASP_eV": 1.51, "dft_eV": 1.5, "difference_as_percent_of_the_gap": -0.4}, "(−1/−2)": {"VASP_eV": 1.93, "dft_eV": 1.91, "difference_as_percent_of_the_gap": -0.6}, "(−2/−3)": {"VASP_eV": 2.07, "dft_eV": 2.04, "difference_as_percent_of_the_gap": -1.0}}, "formation_energy_from_the_elements_in_mid_gap": {"VASP_eV": 1.43, "dft_eV": 1.45, "difference_as_percent": 1.3}, "search_by_charge": {"+1": "It found no state more than 0.05 eV lower.", "0": "It found no state more than 0.05 eV lower.", "−1": "It found no state more than 0.05 eV lower.", "−2": "It found no state more than 0.05 eV lower.", "−3": "It found no state more than 0.05 eV lower."}}, "g0w0": {"method": "Our DFT code ran G₀W₀ from r²SCAN, without spin–orbit coupling, on the host's own cell, with a k-mesh of 4×4×4, and on the defect's closed shells, with the supercell's 48 sites and one k-point. A closed shell's quasiparticle gives the level with the atoms held, and our own code corrects that for the cell's size, taking its charge as a point. VASP's energy of the relaxation that follows is added where an electron leaves, and subtracted where one arrives. A level that takes several electrons at once is the mean of its steps. These levels weren't converged in the cell's size or checked against measurements, and a d or f level can depend strongly on the functional from which G₀W₀ starts.", "host's_gap_eV": 2.7, "levels": {"(+1/0)": {"r²SCAN+rVV10's_level_as_percent_of_HSE06's_gap": 28, "G₀W₀'s_level_above_its_valence_band_eV": 0.84, "as_percent_of_its_gap": 31, "steps": [{"from_charge": 0, "to_charge": 1, "G₀W₀'s_level_with_the_atoms_held_eV": 0.68, "r²SCAN+rVV10's_relaxation_energy_eV": 0.15, "change_in_a_larger_supercell_eV": 0.01}]}, "(0/−1)": {"r²SCAN+rVV10's_level_as_percent_of_HSE06's_gap": 64, "G₀W₀'s_level_above_its_valence_band_eV": 1.67, "as_percent_of_its_gap": 62, "steps": [{"from_charge": 0, "to_charge": -1, "G₀W₀'s_level_with_the_atoms_held_eV": 2.01, "r²SCAN+rVV10's_relaxation_energy_eV": 0.33, "change_in_a_larger_supercell_eV": -0.01}]}, "(−1/−2)": {"r²SCAN+rVV10's_level_as_percent_of_HSE06's_gap": 81, "G₀W₀'s_level_above_its_valence_band_eV": 2.17, "as_percent_of_its_gap": 81, "steps": [{"from_charge": -2, "to_charge": -1, "G₀W₀'s_level_with_the_atoms_held_eV": 1.51, "r²SCAN+rVV10's_relaxation_energy_eV": 0.57, "change_in_a_larger_supercell_eV": 0.1}]}, "(−2/−3)": {"r²SCAN+rVV10's_level_as_percent_of_HSE06's_gap": 87, "G₀W₀'s_level_above_its_valence_band_eV": 2.34, "as_percent_of_its_gap": 87, "steps": [{"from_charge": -2, "to_charge": -3, "G₀W₀'s_level_with_the_atoms_held_eV": 2.45, "r²SCAN+rVV10's_relaxation_energy_eV": 0.18, "change_in_a_larger_supercell_eV": 0.07}]}}}}, "HSE06": {"method": {"name": "HSE06 supercell at one k-point, with the atoms relaxed from where r²SCAN+rVV10 left them after a search in PBEsol, and also from where the other hybrid did, and corrected for its size, with r²SCAN+rVV10's changes of energy in a larger supercell of 96 atoms", "program": "Our DFT code, after the semilocal runs in VASP 6.6.1, with our own scripts for the search, the relaxations and the size correction", "known_error": "As it's run here, against 33 measured levels of 4d and 5d metals on a site (21 in Si or Ge), this method was 0.12 eV off on average, or 10% of the gap (32% at worst), and mostly too high, where guessing mid-gap is 26% off. Any that it didn't find in the gap (6) count as at its edge. That passed our mark. The tests of the method as it's run here weren't blind: the calculation, and our rules for which values count, were refined after results on those cases had been seen, though nothing was fitted to them."}, "values": {"host_band_gap_eV": 2.44, "stable_charges": [1, 0, -1, -3], "further_charges_may_be_stable": true, "transition_levels": [{"charges": "+1/0", "above_valence_band_eV": 0.54, "below_conduction_band_eV": 1.91}, {"charges": "0/-1", "above_valence_band_eV": 1.46, "below_conduction_band_eV": 0.99}, {"charges": "-1/-3", "above_valence_band_eV": 2.08, "below_conduction_band_eV": 0.36}], "capture_of_a_carrier": {"charge_before": -1, "captures": "hole", "zero_phonon_line_eV": 1.46, "relaxation_energy_eV": 0.39, "mean_phonon_energy_meV": 20, "huang_rhys_factor": 19.7, "classical_barrier_to_nonradiative_capture_eV": 0.75, "emission_peak_if_radiative_eV": 1.07, "emission_width_at_300_K_eV": 0.34}}}, "DD-RSH-CAM": {"method": {"name": "DD-RSH-CAM supercell at one k-point, with the atoms relaxed from where r²SCAN+rVV10 left them after a search in PBEsol, and also from where the other hybrid did, and corrected for its size, with r²SCAN+rVV10's changes of energy in a larger supercell of 96 atoms", "program": "Our DFT code, after the semilocal runs in VASP 6.6.1, with our own scripts for the search, the relaxations and the size correction", "known_error": "As it's run here, against 31 measured levels of 4d and 5d metals on a site (21 in Si or Ge), this method was 0.17 eV off on average, or 13% of the gap (32% at worst), and mostly too high, where guessing mid-gap is 25% off. Any that it didn't find in the gap (6) count as at its edge. That passed our mark. It gave no value for 2 more. The tests of the method as it's run here weren't blind: the calculation, and our rules for which values count, were refined after results on those cases had been seen, though nothing was fitted to them."}, "values": {"host_band_gap_eV": 2.85, "stable_charges": [1, 0, -1, -3], "transition_levels": [{"charges": "+1/0", "above_valence_band_eV": 0.62, "below_conduction_band_eV": 2.23}, {"charges": "0/-1", "above_valence_band_eV": 1.54, "below_conduction_band_eV": 1.31}, {"charges": "-1/-3", "above_valence_band_eV": 2.39, "below_conduction_band_eV": 0.46}], "capture_of_a_carrier": {"charge_before": -1, "captures": "hole", "zero_phonon_line_eV": 1.54, "relaxation_energy_eV": 0.46, "mean_phonon_energy_meV": 19, "huang_rhys_factor": 23.4, "classical_barrier_to_nonradiative_capture_eV": 0.65, "emission_peak_if_radiative_eV": 1.09, "emission_width_at_300_K_eV": 0.37}}}}, "agreement": "The functionals r²SCAN+rVV10, HSE06 and DD-RSH-CAM agree that this defect can turn positive (a donor level) or negative (an acceptor level), but not on its charges: in r²SCAN+rVV10 it is stable at a charge of +1, 0, −1, −2 and −3; in HSE06 and DD-RSH-CAM at +1, 0, −1 and −3. A level counts here however deep it is, and needn't dope the crystal. Further charges may be stable in HSE06. Of the levels that can be compared, (0/−1) differs most: r²SCAN+rVV10, HSE06 and DD-RSH-CAM put it 63%, 60% and 54% of the way up their gaps, and differ by 9% of the gap. These results aren't independent: the hybrids start from r²SCAN+rVV10's structures and spins, or from each other's, and try no other charge, and r²SCAN+rVV10 takes HSE06's band edges. At a charge of −2 their spins differ, with a net moment of 0 μB in r²SCAN+rVV10, 0 μB in HSE06 and 2 μB in DD-RSH-CAM.", "formation_energy_from_the_elements_in_mid_gap": {"about": "The guest comes from its element at 0 K, and any atom that it replaces returns to its own, so no compound limits their chemical potentials. The Fermi level is in the middle of HSE06's gap, and each method has its own lowest charge there. The elements have r²SCAN's structures and magnetic orders in each method, but for weak moments and moves worth under 0.05 eV, and any change that r²SCAN found in a larger supercell is added in each. Unless it's noted otherwise, the r²SCAN and rev-vdW-DF2 values are VASP's, shifted by our DFT code's difference from it on single points in r²SCAN. The HSE06 value comes from the same code and supercells as its levels, with no dispersion forces. The rev-vdW-DF2 value comes from single points in VASP on r²SCAN's structures and spins, at each charge within 0.5 eV of the lowest in r²SCAN. HSE06's and rev-vdW-DF2's formation energies haven't been checked against measurements. HSE06's value rests on elemental Ru, and a hybrid is poorly suited to a metal with partly filled d bands.", "r²SCAN+rVV10": {"program": "VASP, shifted towards our DFT code", "charge": 0, "energy_eV": 1.45}, "HSE06": {"program": "our DFT code", "charge": 0, "energy_eV": 1.27, "by_charge_with_fermi_level_at_valence_band_top_eV": {"+1": 0.74, "0": 1.27, "−1": 2.73, "−3": 6.9}}, "rev-vdW-DF2": {"program": "VASP, shifted towards our DFT code", "charge": 0, "energy_eV": 1.45}, "agreement": {"on_the_sign": "they agree", "spread_eV": 0.18, "spread_as_percent_of_the_mean_size": 13}}, "explaining_quantities": {"about": "These are for the first supercell, and the charges that came out stable, except those whose energy is only an estimate. Each functional relaxes from the last one's structure, and stops once it's predicted to gain under 8 meV more (16 in r²SCAN, after its first step), so distances may be a few hundredths of an Å off its own minimum, or still the last one's. One k-point can split bonds that should be equal, by as much as 6% for a soft centre in a narrow gap, and so a splitting of that size doesn't show a real distortion. A guest's move off its site may be false too. Orbitals are Kohn–Sham ones at the supercell's one k-point, which misses the band edges, and count from that functional's own valence-band top with no correction for the cell's charge, so they aren't transition levels. The nearest atoms needn't all be bonded.", "host_band_edges_on_r²SCAN+rVV10's_structure_with_the_mean_potentials_aligned": {"r²SCAN+rVV10": {"valence_band_top_eV": 0.0, "conduction_band_bottom_eV": 1.8}, "HSE06": {"valence_band_top_eV": -0.28, "conduction_band_bottom_eV": 2.09}}, "host_static_permittivity_in_r²SCAN_principal_values": [9.4, 9.4, 10.5], "r²SCAN+rVV10": {"moments_and_shares": "within VASP's atomic spheres", "nearest_atoms_of_the_replaced_atom_Å": {"Se": [2.37, 2.37, 2.37, 2.37]}, "by_charge": {"+1": {"nearest_atoms_Å": {"Se": [2.31, 2.31, 2.32, 2.32]}, "guest_off_its_site_Å": 0.02, "largest_move_of_a_host_atom_Å": 0.08, "the_cell's_moment_μB": 1, "moment_on_the_guest_μB": 0.44, "highest_filled_orbital": {"eV": -0.02, "percent_on_the_guest": 29}, "lowest_empty_orbital": {"eV": 0.52, "percent_on_the_guest": 49}}, "0": {"nearest_atoms_Å": {"Se": [2.33, 2.34, 2.34, 2.34]}, "guest_off_its_site_Å": 0.01, "largest_move_of_a_host_atom_Å": 0.07, "the_cell's_moment_μB": 0, "highest_filled_orbital": {"eV": 0.54, "percent_on_the_guest": 49}, "lowest_empty_orbital": {"eV": 1.29, "percent_on_the_guest": 50}}, "-1": {"nearest_atoms_Å": {"Se": [2.34, 2.35, 2.39, 2.39]}, "guest_off_its_site_Å": 0.23, "largest_move_of_a_host_atom_Å": 0.24, "the_cell's_moment_μB": 1, "moment_on_the_guest_μB": 0.59, "highest_filled_orbital": {"eV": 0.91, "percent_on_the_guest": 47}, "lowest_empty_orbital": {"eV": 1.63, "percent_on_the_guest": 50}}, "-2": {"is_settled": false, "nearest_atoms_Å": {"Se": [2.31, 2.41, 2.41, 2.46, 2.55]}, "guest_off_its_site_Å": 0.62, "largest_move_of_a_host_atom_Å": 1.22, "the_cell's_moment_μB": 0, "highest_filled_orbital": {"eV": 0.65, "percent_on_the_guest": 40}, "lowest_empty_orbital": {"eV": 1.13, "percent_on_the_guest": 44}}, "-3": {"nearest_atoms_Å": {"Se": [2.34, 2.44, 2.44, 2.47, 2.55]}, "guest_off_its_site_Å": 0.58, "largest_move_of_a_host_atom_Å": 1.24, "the_cell's_moment_μB": 1, "moment_on_the_guest_μB": 0.62, "highest_filled_orbital": {"eV": 0.92, "percent_on_the_guest": 37}, "lowest_empty_orbital": {"eV": 1.61, "percent_on_the_guest": 57}}}}, "HSE06": {"moments_and_shares": "Hirshfeld's and Voronoi's, in our DFT code", "nearest_atoms_of_the_replaced_atom_Å": {"Se": [2.36, 2.36, 2.36, 2.36]}, "by_charge": {"+1": {"nearest_atoms_Å": {"Se": [2.29, 2.29, 2.29, 2.29]}, "guest_off_its_site_Å": 0.01, "largest_move_of_a_host_atom_Å": 0.08, "the_cell's_moment_μB": 1, "moment_on_the_guest_μB": 0.42, "highest_filled_orbital": {"eV": -0.15, "percent_on_the_guest": 12}, "lowest_empty_orbital": {"eV": 1.02, "percent_on_the_guest": 37}}, "0": {"nearest_atoms_Å": {"Se": [2.31, 2.32, 2.32, 2.32]}, "guest_off_its_site_Å": 0.01, "largest_move_of_a_host_atom_Å": 0.07, "the_cell's_moment_μB": 0, "highest_filled_orbital": {"eV": 0.39, "percent_on_the_guest": 27}, "lowest_empty_orbital": {"eV": 1.88, "percent_on_the_guest": 36}}, "-1": {"nearest_atoms_Å": {"Se": [2.34, 2.34, 2.39, 2.39]}, "guest_off_its_site_Å": 0.25, "largest_move_of_a_host_atom_Å": 0.26, "the_cell's_moment_μB": 1, "moment_on_the_guest_μB": 0.63, "highest_filled_orbital": {"eV": 0.79, "percent_on_the_guest": 29}, "lowest_empty_orbital": {"eV": 2.3, "percent_on_the_guest": 36}}, "-3": {"nearest_atoms_Å": {"Se": [2.33, 2.41, 2.44, 2.45, 2.52]}, "guest_off_its_site_Å": 0.58, "largest_move_of_a_host_atom_Å": 1.28, "the_cell's_moment_μB": 1, "moment_on_the_guest_μB": 0.64, "highest_filled_orbital": {"eV": 0.9, "percent_on_the_guest": 18}, "lowest_empty_orbital": {"eV": 2.37, "percent_on_the_guest": 42}}}}, "DD-RSH-CAM": {"moments_and_shares": "Hirshfeld's and Voronoi's, in our DFT code", "nearest_atoms_of_the_replaced_atom_Å": {"Se": [2.36, 2.36, 2.36, 2.36]}, "by_charge": {"+1": {"nearest_atoms_Å": {"Se": [2.29, 2.29, 2.3, 2.3]}, "guest_off_its_site_Å": 0.02, "largest_move_of_a_host_atom_Å": 0.09, "the_cell's_moment_μB": 1, "moment_on_the_guest_μB": 0.48, "highest_filled_orbital": {"eV": -0.18, "percent_on_the_guest": 4}, "lowest_empty_orbital": {"eV": 1.42, "percent_on_the_guest": 38}}, "0": {"nearest_atoms_Å": {"Se": [2.31, 2.31, 2.31, 2.31]}, "guest_off_its_site_Å": 0.01, "largest_move_of_a_host_atom_Å": 0.07, "the_cell's_moment_μB": 0, "highest_filled_orbital": {"eV": 0.26, "percent_on_the_guest": 20}, "lowest_empty_orbital": {"eV": 2.3, "percent_on_the_guest": 36}}, "-1": {"nearest_atoms_Å": {"Se": [2.34, 2.35, 2.4, 2.4]}, "guest_off_its_site_Å": 0.27, "largest_move_of_a_host_atom_Å": 0.3, "the_cell's_moment_μB": 1, "moment_on_the_guest_μB": 0.76, "highest_filled_orbital": {"eV": 0.62, "percent_on_the_guest": 22}, "lowest_empty_orbital": {"eV": 2.77, "percent_on_the_guest": 39}}, "-3": {"nearest_atoms_Å": {"Se": [2.35, 2.42, 2.45, 2.46, 2.52]}, "guest_off_its_site_Å": 0.56, "largest_move_of_a_host_atom_Å": 1.27, "the_cell's_moment_μB": 1, "moment_on_the_guest_μB": 0.75, "highest_filled_orbital": {"eV": 0.87, "percent_on_the_guest": 10}, "lowest_empty_orbital": {"eV": 2.97, "percent_on_the_guest": 37}}}}}, "structure": {"host": {"relaxed_in": "r²SCAN+rVV10", "relaxed_by": "our DFT code", "cell": {"a": 5.793, "c": 9.642}, "sites": [["Ge", "4a", 0, 0, 0], ["Se", "8d", 0.2477, 0.25, 0.125]], "starting_structure": "a calculated one from the Materials Project"}, "defect_in_r²SCAN+rVV10": {"supercell_vectors_Å": [[-11.586, 0.0, 0.0], [0.0, -11.586, 0.0], [-5.793, -5.793, 9.642]], "the_16_nearest_atoms_from_the_guest_by_charge_Å": {"+1": [["Se", 1.39, 1.4, 1.21], ["Se", -1.41, 1.41, -1.18], ["Se", 1.39, -1.38, -1.24], ["Se", -1.42, -1.4, 1.19], ["Ge", 0.01, -2.92, 2.42], ["Ge", -0.03, 2.94, 2.44], ["Ge", 2.93, 0.04, -2.47], ["Ge", -2.95, 0.01, -2.45], ["Se", 1.44, -1.45, 3.62], ["Se", -1.47, -1.41, -3.64], ["Se", -1.44, 1.47, 3.64], ["Se", 1.44, 1.45, -3.66], ["Se", 1.44, -4.31, 1.16], ["Se", 4.32, -1.43, 1.19], ["Se", -4.33, -1.43, -1.18], ["Se", 4.32, 1.46, -1.19]], "0": [["Se", -1.45, 1.43, -1.14], ["Se", 1.43, 1.46, 1.15], ["Se", 1.45, -1.41, -1.17], ["Se", -1.43, -1.44, 1.15], ["Ge", -0.02, -2.89, 2.42], ["Ge", 0.02, 2.91, 2.42], ["Ge", -2.91, 0.04, -2.43], ["Ge", 2.91, -0.01, -2.43], ["Se", 1.46, -1.44, 3.59], ["Se", -1.45, -1.42, -3.61], ["Se", 1.45, 1.46, -3.6], ["Se", -1.44, 1.46, 3.62], ["Se", -4.33, -1.42, -1.21], ["Se", 1.43, -4.33, 1.21], ["Se", 4.35, -1.43, 1.19], ["Se", -1.44, -4.35, -1.2]], "-1": [["Se", -1.4, -1.38, 1.28], ["Se", 1.39, 1.38, 1.31], ["Se", 1.63, -1.53, -0.85], ["Se", -1.61, 1.54, -0.86], ["Ge", 2.96, -0.1, -2.15], ["Ge", -2.95, 0.12, -2.18], ["Ge", -0.07, -2.83, 2.59], ["Ge", 0.04, 2.85, 2.58], ["Se", 1.48, 1.39, -3.31], ["Se", -1.48, -1.38, -3.34], ["Se", 1.46, -1.43, 3.76], ["Se", -1.45, 1.43, 3.79], ["Se", -1.46, -4.34, -0.98], ["Se", -4.35, -1.42, -1.01], ["Se", 1.41, 4.36, -0.98], ["Se", 4.38, 1.43, -0.99]], "-2, not settled": [["Se", 1.08, 1.38, 1.5], ["Se", 0.68, 0.73, -2.2], ["Se", 1.57, -1.82, -0.2], ["Se", -1.53, -1.29, 1.44], ["Se", -2.07, 1.43, -0.46], ["Ge", 2.68, -0.47, -1.75], ["Ge", -3.22, 0.03, -1.9], ["Se", -1.78, -1.46, -3.13], ["Ge", -0.31, 2.79, 2.83], ["Ge", -0.41, -2.84, 2.83], ["Se", 4.05, 1.25, -0.81], ["Se", 1.19, -1.47, 4.01], ["Se", 1.13, 4.35, -0.74], ["Se", -1.8, 1.32, 3.99], ["Se", -1.75, -4.37, -0.68], ["Se", 4.17, -1.41, 1.81]], "-3": [["Se", 1.16, 1.41, 1.47], ["Se", 1.65, -1.79, -0.16], ["Se", 0.69, 0.8, -2.2], ["Se", -1.46, -1.26, 1.55], ["Se", -2.03, 1.49, -0.42], ["Ge", 2.66, -0.42, -1.75], ["Ge", -3.15, 0.1, -1.88], ["Se", -1.67, -1.39, -3.1], ["Ge", -0.19, 2.8, 2.8], ["Ge", -0.32, -2.8, 2.88], ["Se", 4.1, 1.28, -0.81], ["Se", 1.31, -1.41, 4.01], ["Se", -1.72, 1.37, 3.97], ["Se", 1.28, 4.41, -0.74], ["Se", -1.63, -4.31, -0.67], ["Se", 4.28, -1.39, 1.83]]}}}, "notes": {"on all the methods": ["Charges from +2 to −4 were calculated, in a supercell of 48 atoms whose images lie 11.6 Å apart. There, at one mean-value k-point, away from Γ, VASP relaxed 100 defect structures with PBEsol, and then, with r²SCAN+rVV10, the best at each charge that the defect held. A relaxation stops, often at its first step in the second functional, once it is predicted to gain under 4 meV more in the first or 8 meV in the second (16 after its first step), and that gain is counted. One that runs out of steps may have up to 50 meV left. The size correction (after Kumagai and Oba) uses a static permittivity of 9.4 to 10.5 by axis. Of the structures in PBEsol, 60 began from random distortions, at charges of +2, +1, 0, −1, −2, −3 and −4, and one of these came to no usable end. Where PBEsol left other forms near the best there, the lowest few were relaxed in r²SCAN+rVV10 too. Last, four in PBEsol began from the best structure of a nearby charge. That stage, with its finds carried to nearby charges, lowered the first supercell's own state by 0.37 eV at −1.", "Only the nearest neighbours are listed, so longer bonds may be left out.", "Every value leaves out spin–orbit coupling, which in r²SCAN+rVV10 narrows the host's gap by 0.06 eV (4%).", "The host was relaxed with its symmetry kept. On a coarser k-mesh that both codes took, VASP's gap with the supercell's PAW files differs from our DFT code's in HSE06 by +0.000 eV (+0.0%), and in DD-RSH-CAM by −0.019 eV (−0.7%).", "DD-RSH-CAM's share of exact exchange comes from the electronic permittivity in r²SCAN, and wasn't made self-consistent. Fitted to the screening in the random-phase approximation on r²SCAN's bands, its inverse range is 1.19 Å⁻¹.", "The search can still miss a lower structure. In 91 settled defects of a random sample, twelve further random starting structures at each charge that they held lowered the least energy at some Fermi level by over 0.1 eV in 11, in r²SCAN's first supercell. The median of those falls was 0.4 eV (17% of the gap), and the largest 1.9 eV. Counting unstable charges too, 27 of 424 states fell by over 0.1 eV. This record's values include no such further random structures.", "At a charge of −1, the stage with random starts replaced the search's earlier state, for a gain of under 0.5 eV. That earlier state didn't go on to any larger supercell or hybrid, where it could be the lower. ", "To scale any error here, 0.1 eV is 4.2% of this crystal's gap in HSE06. The tests and other runs of ours that the methods' notes cite mostly used earlier builds of the programs."], "on r²SCAN+rVV10": ["Aligned by the mean electrostatic potential, HSE06's valence-band top lies 0.28 eV below r²SCAN+rVV10's, and its conduction-band bottom 0.29 eV above r²SCAN+rVV10's, whose gap is 1.80 eV with the supercell's settings. Unless it is said below, a deep level stays put while those edges move, so its depth changes by that edge's shift.", "With r²SCAN+rVV10, VASP also relaxed the states that are stable or nearly so in a larger supercell, of 96 atoms whose images lie 15.1 Å apart, and corrected them likewise. That changed their energies by −0.08 eV at +2, −0.04 eV at +1, −0.02 eV at 0, −0.03 eV at −1, +0.06 eV at −2 and +0.13 eV at −3. The results include those changes, while the structures and the relaxation that follows a capture are the first cell's. Any other charge takes the change of the nearest one that was repeated. Counting from the valence-band top, the first cell alone gave (+1/0) at 0.65 eV; (0/−1) at 1.52 eV; (−1/−2) at 1.83 eV; (−2/−3) at 2.00 eV.", "At a charge of −2, it has 5 Se at 2.31 to 2.55 Å, where Ge had 4 Se at 2.37 Å, and lies 0.6 Å off the site, and one Se atom has moved 1.2 Å towards the defect's site. At a charge of −3, with one unpaired electron and 70% of the atoms' spin on one Ru, it has 5 Se at 2.34 to 2.55 Å, where Ge had 4 Se at 2.37 Å, and lies 0.6 Å off the site, and one Se atom has moved 1.2 Å towards the defect's site. At a charge of −1, with one unpaired electron and 71% of the atoms' spin on one Ru, it has 4 Se at 2.34 to 2.39 Å, where Ge had 4 Se at 2.37 Å. At a charge of 0, it has 4 Se at 2.34 Å, where Ge had 4 Se at 2.37 Å. At a charge of +1, with one unpaired electron and 55% of the atoms' spin on one Ru, it has 4 Se at 2.32 Å, where Ge had 4 Se at 2.37 Å.", "At a charge of −1 the defect can capture a hole from the valence-band top, which frees 1.51 eV. The atoms then move, by 4.8 amu^½ Å in mass-weighted distance, and give 0.31 eV to phonons, so the emission peaks at 1.20 eV. Of that relaxation, 0.07 eV is the correction for the cell's size, mostly for the ions' polarisation beyond it. The motion and its forces are only those within the cell. By the forces that set off that motion, the phonons' mean energy is 17 meV, and so the Huang–Rhys factor is 18. That makes the band 0.17 eV wide at half its height in the cold, and 0.31 eV at 300 K. The two states' parabolas cross 1.1 eV up, which is the classical barrier to capture without light. Any error in HSE06's gap passes into these energies. Stiff modes rule the phonons' mean energy, so the Huang–Rhys factor is a lower bound. This isn't the light of a transition within Ru's own d or f shells, which wasn't calculated. In our tests of an earlier version of this method in GaN, emission peaks were 0.15 to 0.9 eV too low, or 4 to 26% of its gap.", "Where Ru has a partly filled d or f shell, its levels are less sure, since r²SCAN misplaces such a shell. The spin isn't settled, since in the first supercell, with two unpaired electrons the charge of −2 lies only about 0.05 eV higher than with none. No sure result came of the search for a distortion that traps a hole at a charge of −2, so a lower state at a charge of −1 may have been missed.", "The size correction reaches 2.0 eV in the first supercell, so the energy at a charge of −4 is less sure. The charge −2 is stable by only 0.07 eV, which is within this method's error, so it may not be stable at all.", "The chemical potentials rest on energies at 0 K in r²SCAN+rVV10, by our DFT code, of the elements, the host and any competing phases, each relaxed within its symmetry and searched for lower magnetic states in small cells. Those phases were picked from lists of known and predicted crystals by earlier calculations and learned potentials' estimates, so one may have been missed. Unmeasured cells that seem to be only the host with a little of the guest weren't counted.", "The formation energy depends only on the difference between the two chemical potentials, and other pairs may give the same."], "on HSE06": ["Our DFT code then relaxed the perfect cell and 13 of the defect's structures in HSE06, on the same lattice but without dispersion forces. The perfect cell's atoms moved by up to 0.02 Å, which gained 0.05 eV, and the defect's structures were given the same moves beforehand. The valence-band top and the gap of 2.44 eV are HSE06's by our DFT code for the crystal's own cell, whose atoms were relaxed likewise, but on a k-mesh and with its symmetry kept. That widened the gap by 0.07 eV.", "At each structure's end our DFT code searched for a lower electronic state, with the net spin free. The atoms were held in that search, so it can miss a state that is lower only once they have moved. For the states that count it found none more than 0.03 eV lower.", "At a charge of −2 the defect was also relaxed from the structure and spin that it has in DD-RSH-CAM, which gave no clearly lower state that it holds tightly.", "With r²SCAN+rVV10, VASP also relaxed the states that are stable or nearly so in a larger supercell, of 96 atoms whose images lie 15.1 Å apart, and corrected them likewise. That changed their energies by −0.08 eV at +2, −0.04 eV at +1, −0.02 eV at 0, −0.03 eV at −1, +0.06 eV at −2 and +0.13 eV at −3. HSE06 wasn't run in that cell, and its energies at those charges are given the same changes. Any other charge takes the change of the nearest one that was repeated.", "As the Fermi level rises through the gap, the defect's charge goes from +1 to 0, then −1, then −3. (+1/0) lies 0.54 eV above the valence-band top and 1.91 eV below the conduction-band bottom. (0/−1) lies 1.46 eV above the valence-band top and 0.99 eV below the conduction-band bottom. (−1/−3) lies 2.08 eV above the valence-band top and 0.36 eV below the conduction-band bottom. It takes more than one electron at once, but there the charge −2 lies 0.08 eV higher, so near that a negative U isn't shown.", "Counting from the valence-band top, the study from r²SCAN+rVV10's energies, in HSE06's gap of 2.38 eV on r²SCAN's structure, has (+1/0) at 0.67 eV; (0/−1) at 1.51 eV; (−1/−2) at 1.93 eV; (−2/−3) at 2.07 eV.", "At a charge of −1, with one unpaired electron and 62% of the atoms' spin on one Ru, it has 4 Se at 2.34 to 2.39 Å, where Ge had 4 Se at 2.36 Å, and lies 0.3 Å off the site. At a charge of −3, with one unpaired electron and 63% of the atoms' spin on one Ru, it has 5 Se at 2.33 to 2.52 Å, where Ge had 4 Se at 2.36 Å, and lies 0.6 Å off the site, and one Se atom has moved 1.3 Å towards the defect's site. At a charge of 0, it has 4 Se at 2.32 Å, where Ge had 4 Se at 2.36 Å. At a charge of +1, with one unpaired electron and 41% of the atoms' spin on one Ru, it has 4 Se at 2.29 Å, where Ge had 4 Se at 2.36 Å.", "The defect's own relaxation in HSE06 gained 0.02 eV at +2, 0.02 eV at +1, 0.02 eV at 0, 0.02 eV at −1, 0.03 eV at −2, 0.03 eV at −3 and 0.05 eV at −4.", "At a charge of −1 the defect can capture a hole from the valence-band top, which frees 1.46 eV. The atoms then move, by 5.1 amu^½ Å in mass-weighted distance, and give 0.39 eV to phonons, so the emission peaks at 1.07 eV. Of that relaxation, 0.07 eV is the correction for the cell's size, mostly for the ions' polarisation beyond it. The motion and its forces are only those within the cell. By the forces that set off that motion, the phonons' mean energy is 20 meV, and so the Huang–Rhys factor is 20. That makes the band 0.20 eV wide at half its height in the cold, and 0.34 eV at 300 K. The two states' parabolas cross 0.75 eV up, which is the classical barrier to capture without light. Any error in HSE06's gap passes into these energies. Stiff modes rule the phonons' mean energy, so the Huang–Rhys factor is a lower bound. This isn't the light of a transition within Ru's own d or f shells, which wasn't calculated. This hybrid's light, as it's calculated here, wasn't checked against measurement.", "Where Ru has a partly filled d or f shell, its levels are less sure, since its starting structures and spins come from semilocal functionals, and a hybrid too can misplace such a shell. No sure result came of the search for a distortion that traps a hole at a charge of −2, so a lower state at a charge of −1 may have been missed.", "HSE06 often makes so wide a gap too narrow, by a few tenths of an eV or, in the widest, by over 2 eV, so levels may lie further from one edge or both than is given, and one just inside the true gap may be missed."], "on DD-RSH-CAM": ["Our DFT code then relaxed the perfect cell and 13 of the defect's structures in DD-RSH-CAM, on the same lattice but without dispersion forces. The perfect cell's atoms moved by up to 0.02 Å, which gained 0.07 eV, and the defect's structures were given the same moves beforehand. The valence-band top and the gap of 2.85 eV are DD-RSH-CAM's by our DFT code for the crystal's own cell, whose atoms were relaxed likewise, but on a k-mesh and with its symmetry kept. That widened the gap by 0.09 eV. DD-RSH-CAM's share of exact exchange falls from 100% at short range to 14% at long range, which is the inverse of the crystal's electronic permittivity, and is half way between at 0.4 Å.", "At each structure's end our DFT code searched for a lower electronic state, with the net spin free. The atoms were held in that search, so it can miss a state that is lower only once they have moved. For the states that count it found none more than 0.03 eV lower.", "At a charge of −2 the defect was also relaxed from the structure and spin that it has in HSE06, which gave no clearly lower state that it holds tightly.", "With r²SCAN+rVV10, VASP also relaxed the states that are stable or nearly so in a larger supercell, of 96 atoms whose images lie 15.1 Å apart, and corrected them likewise. That changed their energies by −0.08 eV at +2, −0.04 eV at +1, −0.02 eV at 0, −0.03 eV at −1, +0.06 eV at −2 and +0.13 eV at −3. DD-RSH-CAM wasn't run in that cell, and its energies at those charges are given the same changes. Any other charge takes the change of the nearest one that was repeated.", "As the Fermi level rises through the gap, the defect's charge goes from +1 to 0, then −1, then −3. (+1/0) lies 0.62 eV above the valence-band top and 2.23 eV below the conduction-band bottom. (0/−1) lies 1.54 eV above the valence-band top and 1.31 eV below the conduction-band bottom. (−1/−3) lies 2.39 eV above the valence-band top and 0.46 eV below the conduction-band bottom. It takes more than one electron at once (negative U), and there the charge −2 lies 0.17 eV higher.", "Counting from the valence-band top, the study from r²SCAN+rVV10's energies, in HSE06's gap of 2.4 eV, has (+1/0) at 0.67 eV; (0/−1) at 1.51 eV; (−1/−2) at 1.93 eV; (−2/−3) at 2.07 eV. That puts (+1/0) 1.71 eV, (0/−1) 0.87 eV, (−1/−2) 0.45 eV and (−2/−3) 0.31 eV below HSE06's conduction-band bottom.", "At a charge of −1, with one unpaired electron and 73% of the atoms' spin on one Ru, it has 4 Se at 2.34 to 2.40 Å, where Ge had 4 Se at 2.36 Å, and lies 0.3 Å off the site. At a charge of −3, with one unpaired electron and 71% of the atoms' spin on one Ru, it has 5 Se at 2.35 to 2.52 Å, where Ge had 4 Se at 2.36 Å, and lies 0.6 Å off the site, and one Se atom has moved 1.3 Å towards the defect's site. At a charge of 0, it has 4 Se at 2.31 Å, where Ge had 4 Se at 2.36 Å. At a charge of +1, with one unpaired electron and 47% of the atoms' spin on one Ru, it has 4 Se at 2.29 Å, where Ge had 4 Se at 2.36 Å.", "The defect's own relaxation in DD-RSH-CAM gained 0.03 eV at +2, 0.02 eV at +1, 0.01 eV at 0, 0.95 eV at −1, 0.03 eV at −2, 0.04 eV at −3 and 0.08 eV at −4.", "At a charge of −1 the defect can capture a hole from the valence-band top, which frees 1.54 eV. The atoms then move, by 6.0 amu^½ Å in mass-weighted distance, and give 0.46 eV to phonons, so the emission peaks at 1.09 eV. Of that relaxation, 0.08 eV is the correction for the cell's size, mostly for the ions' polarisation beyond it. The motion and its forces are only those within the cell. By the forces that set off that motion, the phonons' mean energy is 19 meV, and so the Huang–Rhys factor is 23. That makes the band 0.22 eV wide at half its height in the cold, and 0.37 eV at 300 K. The two states' parabolas cross 0.65 eV up, which is the classical barrier to capture without light. Any error in DD-RSH-CAM's gap passes into these energies. Stiff modes rule the phonons' mean energy, so the Huang–Rhys factor is a lower bound. This isn't the light of a transition within Ru's own d or f shells, which wasn't calculated. This hybrid's light, as it's calculated here, wasn't checked against measurement.", "Where Ru has a partly filled d or f shell, its levels are less sure, since its starting structures and spins come from semilocal functionals, and a hybrid too can misplace such a shell. No sure result came of the search for a distortion that traps a hole at a charge of −2, so a lower state at a charge of −1 may have been missed."]}, "run_times": ["HSE06 single point, with a search for lower states, in our DFT code, 2 runs (48 atoms): 291 to 447 s each on 8 vCPUs (AMD EPYC, Intel Xeon).", "HSE06 relaxation, with a search for lower states, in our DFT code, 14 runs (48 atoms): 309 to 6,961 s each on 8 vCPUs (AMD EPYC, Intel Xeon).", "HSE06 band edges of the host in our DFT code, 2 runs (6 atoms): 10 to 18 s each on 16 vCPUs (AMD EPYC, Intel Xeon).", "HSE06 relaxation of the host's own cell in our DFT code (6 atoms): 11 s on 8 vCPUs (AMD EPYC).", "DD-RSH-CAM single point, with a search for lower states, in our DFT code, 2 runs (48 atoms): 244 to 631 s each on 8 vCPUs (AMD EPYC, Intel Xeon).", "DD-RSH-CAM relaxation, with a search for lower states, in our DFT code, 15 runs (48 atoms): 526 to 6,493 s each on 8 vCPUs (AMD EPYC, Intel Xeon).", "DD-RSH-CAM band edges of the host in our DFT code, 2 runs (6 atoms): 14 to 26 s each on 16 vCPUs (AMD EPYC, Intel Xeon).", "DD-RSH-CAM relaxation of the host's own cell in our DFT code (6 atoms): 17 s on 8 vCPUs (AMD EPYC).", "HSE06 single point of a reference in our DFT code, 2 runs (2 atoms): 18 to 35 s each on 8 vCPUs (AMD EPYC).", "r²SCAN+rVV10 single point, with a search for lower states, in our DFT code, 6 runs (48 atoms): 47 to 155 s each on 8 vCPUs (AMD EPYC).", "r²SCAN+rVV10 single point of a reference in our DFT code, 2 runs (2 atoms): 3 to 4 s each on 8 vCPUs (AMD EPYC).", "G₀W₀ of the host in our DFT code (6 atoms): 13 s on 16 vCPUs (AMD EPYC).", "G₀W₀ of a doped supercell in our DFT code, 2 runs (48 atoms): 73 to 80 s each on 16 vCPUs (Intel Xeon)."]}